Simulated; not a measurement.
{"material": "Fd-3m LiGa(111) on Im-3m V(111)", "family": "joints between two conductors", "design": {"substrate": "V", "film": "LiGa", "fit": 1}, "method": "One abrupt interface between two stoichiometric slabs in vacuum, at 0 K, with the film strained to the substrate. Indices are on the axes of each space group's standard setting. Each crystal was relaxed beforehand in r²SCAN+rVV10 in VASP. The learned potential PET-MAD ranked its faces and endings, and with D3 chose the arrangement, and but for magnetic metals and some other magnets set the film's thinning and inner displacements and each slab's far face, which DFT holds as they are. r²SCAN+rVV10 in our DFT code (PAW, 480 eV, dipole correction) relaxed up to 6 Å on each side of the interface, and the same atoms of each slab alone, for up to three pairs of endings. The values are those of the pair with the highest work of separation less the cost of its two cuts, which is the potential's less what the bare slabs gain in DFT.", "check_against_measurements": {"summary": "The works were compared with published values for 30 pairs. The 6 pairs of solid elements, whose values rest on estimated surface energies, were 0.27 J/m² off (root mean square), but the 24 of a metal on a carbide, nitride or boride, mostly measured as liquid drops and then raised by 28% (the median by which the solid metals' calculated surface energies exceed their liquids' measured surface tensions), were 1.3 J/m² too high on average, and their differences hardly beat predicting none (1.15 against 1.26 J/m²). The work functions of 41 faces, nearly all of elements, were 0.31 eV off, and 0.11 eV too low on average. Works between other compounds, and the distance, are unchecked. About a fifth of the library was added after this comparison: most of its magnets, ordered alloys and semimetals, every crystal of over 24 atoms, and those with Pr, Nd or a noble gas.", "properties": {"work of separation": {"bar": "missed, with an error in a change of 1.18 J/m², against a bar of 0.45 and 1.44 for predicting no change", "least_change_taken_as_resolved": "1.45 J/m²"}, "contact potential": {"bar": "missed, with an error in a change of 0.41 eV, against a bar of 0.30 and 0.82 for predicting no change", "least_change_taken_as_resolved": "0.45 eV"}}}, "warnings": ["V is taken to have no magnetic order, and so has no spin here, whether or not r²SCAN would give it a moment.", "Nothing tests how far the two crystals would react in time, or whether this interface could be grown. Other faces, endings or oxygen contents can give very different values."], "substrate": {"formula": "V", "space_group": "Im-3m", "lattice_lengths_A": [2.979, 2.979, 2.979], "face": "(111)", "cells_in_the_ending": 1, "outer_planes_before_relaxing": "V, V at 0.9 Å, V at 1.7 Å, V at 2.6 Å", "bare_work_function_eV": 3.9}, "film": {"formula": "LiGa", "space_group": "Fd-3m", "lattice_lengths_A": [6.139, 6.139, 6.139], "face": "(111)", "cells_in_the_ending": 1, "outer_planes_before_relaxing": "Li, Ga at 0.9 Å, Ga at 1.8 Å, Li at 2.7 Å", "on_the_relaxed_bare_face": "each element's outermost atom lies at a depth of 0.0 Å for Li and 1.2 Å for Ga", "note": "The lattice lengths are the unstrained crystal's, and the bare levels the strained film's.", "bare_work_function_eV": 2.95}, "fit": "1 cell of LiGa(111) on 1 of V(111), with [01-1] along [10-1], in 15.4 Å² and 30 atoms; the film is strained by −2.9% and −2.9% in the plane and +0.7% along its normal", "values": {"work_of_separation_J_per_m2": 3.18, "shortest_distance_across_A": 2.6, "contact_potential_eV": -0.94}, "standard_errors": {}, "definitions": {"work_of_separation_J_per_m2": "The energy to part the interface into two relaxed slabs, with the film still strained.", "shortest_distance_across_A": "The shortest distance between an atom of the substrate and one of the film.", "contact_potential_eV": "The film's work function less the substrate's, on the bare faces that join."}, "search": ["the learned potential PET-MAD, with D3's dispersion, relaxed 32 placings, and has a work of separation of 3.46 J/m² for this one", "LiGa ends, before relaxing and in one cell of its face, in Li, Ga at 0.9 Å, Ga at 1.8 Å, Li at 2.7 Å"], "other_endings": [], "bonding": "shortest distance across 2.60 Å (Ga–V, the film's atom first); contacts within 1.17 times their covalent radii and 0.7 Å of both atoms' shortest: Ga–V 32.5 per nm² at 2.60–3.04 Å, Li–V 45.5 per nm² at 2.68–3.11 Å", "structure": {"cell_A": [[4.213, 0.0, 0.0], [-2.106, 3.648, 0.0], [0.0, 0.0, 38.4]], "symbols": "V V V V V V V V V V V V V V Li Ga Ga Li Li Ga Ga Li Li Ga Ga Li Li Ga Ga Li", "substrate_atoms": 14, "positions_from_the_learned_potential_A": [[0.01, 2.43, 6.57], [-2.1, 3.64, 7.35], [2.11, 1.21, 7.93], [0.0, 2.43, 8.87], [-2.1, 3.65, 9.75], [2.11, 1.22, 10.62], [-0.0, 2.43, 11.46], [-0.0, 0.0, 12.31], [2.1, 1.22, 13.16], [-0.0, 2.44, 14.03], [-0.0, 0.01, 14.91], [2.1, 1.23, 15.75], [-0.0, 2.44, 16.57], [-2.11, 3.65, 17.38], [2.1, 1.22, 31.83], [0.0, 0.0, 30.74], [0.0, 2.44, 30.02], [2.11, 1.22, 29.06], [-0.0, 0.0, 28.11], [0.0, 2.44, 27.19], [2.11, 1.22, 26.32], [-0.0, 0.01, 25.42], [-0.0, 2.44, 24.53], [2.11, 1.22, 23.63], [-0.0, 0.01, 22.75], [-0.0, 2.44, 21.81], [2.11, 1.22, 21.0], [0.0, 0.0, 20.11], [-0.0, 2.43, 19.13], [2.11, 1.22, 18.39]], "relaxed_positions_A": [[0.01, 2.43, 6.57], [-2.1, 3.64, 7.35], [2.11, 1.21, 7.93], [0.0, 2.43, 8.87], [-2.1, 3.65, 9.75], [2.11, 1.22, 10.62], [0.0, 2.43, 11.46], [0.01, -0.01, 12.28], [2.13, 1.21, 13.13], [0.03, 2.42, 14.0], [0.03, -0.02, 14.89], [2.14, 1.2, 15.73], [0.03, 2.42, 16.52], [-2.08, 3.63, 17.31], [2.13, 1.2, 31.88], [0.03, -0.01, 30.79], [0.03, 2.42, 30.06], [2.13, 1.2, 29.1], [0.02, -0.01, 28.15], [0.02, 2.42, 27.23], [2.13, 1.21, 26.36], [0.02, -0.01, 25.47], [0.02, 2.42, 24.58], [2.13, 1.21, 23.68], [0.01, -0.01, 22.78], [0.02, 2.43, 21.83], [2.12, 1.21, 21.06], [0.02, -0.01, 20.07], [0.02, 2.42, 19.12], [2.13, 1.2, 18.45]], "largest_force_eV_per_A": 0.02}, "run_times": ["structure search with the learned potential PET-MAD and D3 (30 atoms): 69 s on 16 vCPUs (AMD EPYC).", "r²SCAN+rVV10 relaxation of a slab in our DFT code, 3 runs (14 to 30 atoms): 46 to 121 s each on 16 vCPUs (Intel Xeon).", "r²SCAN+rVV10 single point of a slab in our DFT code, 3 runs (14 to 30 atoms): 26 to 84 s each on 16 vCPUs (Intel Xeon)."]}